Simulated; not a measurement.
{"formula": "CuSnAs", "space_group": "P3m1", "property": "plasma frequency and Fermi velocity", "method": {"name": "r²SCAN", "program": "The DFT code and BoltzTraP2 26.3.1", "known_error": "In our tests on 28 metals, its plasma frequencies missed the measured ones by 13% in the median and were mostly too high, most of all in the magnets Fe and FeSn, at 1.7 and 2.6 times the measured."}, "notes": ["BoltzTraP2 interpolated the bands from 387 irreducible k-points. The sums over the Fermi surface are at 300 K, without spin–orbit coupling. The plasma frequency is Drude's, unscreened. All electrons are taken to have one mean free path λ, which isn't calculated. Correlations that make electrons heavier are left out.", "The remaining notes are on the crystal's structure and ground state.", "r²SCAN puts grey tin, the reference for Sn, about 0.1 eV per atom too far below white tin, the metal (against the real difference in Mehl et al., arXiv:2010.07168). So a metal's formation energy can be about 0.1 eV too high for each Sn atom, as our fit to measured intermetallics also finds, with a wide scatter. That changes its energy above the hull only where elemental Sn is a competing phase."], "structure": {"cell": {"a": 4.047, "c": 4.443}, "sites": [["Cu", "1a", 0, 0, 0], ["Sn", "1b", "1/3", "2/3", 0.3425], ["As", "1c", "2/3", "1/3", 0.8859]], "relaxed_in": "r²SCAN", "starting_structure": "a calculated one from the Alexandria database"}, "values": {"plasma_frequency_eV": 4.94, "rms_fermi_velocity_1e5_m_per_s": 9.34, "resistivity_times_mean_free_path_1e-16_ohm_m2": 19.6, "lowest_plasma_frequency_eV": 3.82, "highest_plasma_frequency_eV": 5.41, "resistivity_times_mean_free_path_along_best_axis_1e-16_ohm_m2": 16.2, "resistivity_times_mean_free_path_along_worst_axis_1e-16_ohm_m2": 33.4}, "ground_state": {"method": "r²SCAN", "program": "dft", "energy_above_hull_meV_per_atom": 153, "magnetic_order": "none"}, "notes_on_the_results": {"notes": ["The plasma frequency is 5.41 eV in the ab plane and 3.82 along c, with a root mean square of 4.94. On their own k-mesh, these sums have 0.22 states per eV and atom at the Fermi level.", "The resistivity times λ is 16.2 × 10⁻¹⁶ Ω m² in the ab plane and 33.4 along c, with a harmonic mean of 19.6."]}, "run_times": {"this_property": ["r²SCAN single point with band energies, 3 runs (3 atoms, 900 k-points): from 11 s (bands at 131 k-points) to 16 s (bands at 387 k-points) on 4 vCPUs (AMD EPYC), summing to 41 s.", "BoltzTraP2, band interpolation and Boltzmann transport, 2 runs (3 atoms, 4 bands): 7 s (131 irreducible k-points) and 7 s (387 irreducible k-points) on 4 vCPUs (Intel Xeon).", "Together these used 3.7 vCPU-minutes."]}}